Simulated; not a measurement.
{"formula": "Tl2SeO4", "space_group": "P2_12_12_1", "property": "relaxed structure and formation energy", "method": {"name": "r²SCAN", "program": "our DFT code", "known_error": "On oxides and halides in our tests, it missed measured formation enthalpies by 0.07 eV per atom and volumes by 1% on average. Its competing phases and elements may have used any of our builds. Put on one zero, their energies agreed within 0.13 meV per atom in nine of ten, but about one magnetic run in fifty ended in another state."}, "notes": ["A learned potential took the relaxation's first steps, and DFT finished it. No distortion of lower symmetry was looked for, except any that an order of spins or orbitals brings, so the crystal may be unstable against one.", "The values with spin–orbit coupling rest on a further run, with no atom moved. All the others leave it out. In our tests on six compounds, our DFT code and VASP differed by 0.01 eV per atom on average in the coupling's effect on the formation energy.", "The hull is built from a list of measured and predicted phases of these elements, in the same method. Most of those were relaxed by a learned potential and then loosely by DFT, which in a few left the potential's cell as it was.", "Without spin–orbit coupling, which lowers free atoms of Tl, Pb, Bi and Po, the cohesive energy is too high.", "A label such as Tl1 counts that element's sites, in the structure's order.", "The formation energy is relative to hcp Tl, trigonal Se and O₂ molecules.", "The gap in r²SCAN is typically 20 to 30% too narrow, by our tests.", "With spin–orbit coupling a gap in r²SCAN is usually too narrow, so it needn't be nearer the real one than the gap without."], "caution": "Some of these results are doubtful; see the notes after them.", "values": {"formation_energy_eV_per_atom": -0.91, "energy_above_hull_meV_per_atom": 0, "cohesive_energy_eV_per_atom": 3.49, "band_gap_eV": 3.85, "gap_is_direct": false, "least_direct_gap_eV": 3.9, "density_g_per_cm3": 6.9, "volume_Å3_per_atom": 18.98, "magnetic_order": "none", "formation_energy_with_spin_orbit_eV_per_atom": -0.855, "band_gap_with_spin_orbit_eV": 3.68, "least_direct_gap_with_spin_orbit_eV": 3.72, "dimensions_of_bonding": 3, "is_polar": false, "nearest_neighbours_Å": {"Se–O": 1.65, "Tl–O": 2.68}, "neighbours": {"Tl1": "8 O (3 at 2.68 to 2.80 and 5 at 3.19 to 3.39 Å) [1 more O at 3.67 Å]", "Tl2": "8 O at 2.73 to 3.04 Å", "Se": "4 O (2 at 1.65 and 2 at 1.66 Å) [SeO₄ tetrahedron]", "O1, O2 and O3": "1 Se at 1.65 to 1.66 Å and 3 Tl at 2.68 to 3.04 Å", "O4": "1 Se at 1.65 Å and 5 Tl at 2.88 to 3.36 Å"}, "shortest_distances_of_other_pairs_Å": {"Tl–Se": 3.55}, "lowest_mixture_of_other_formulas": [{"formula": "Tl3(SeO4)2", "space_group": "R-3m", "share_of_atoms": 0.531, "formation_energy_eV_per_atom": -0.826, "structure_is_from": "Alexandria"}, {"formula": "Tl2SeO3", "space_group": "P2_1/c", "share_of_atoms": 0.367, "formation_energy_eV_per_atom": -0.916, "structure_is_from": "OQMD"}, {"formula": "Tl2O3", "space_group": "Ia-3", "share_of_atoms": 0.102, "formation_energy_eV_per_atom": -0.783, "structure_is_from": "the Materials Project"}], "energy_above_that_mixture_meV_per_atom": -55}, "measured": ["Measured on Tl2SeO4 (orthorhombic, Pnma): density 6.875 g/cm³ (298 K).", "Measured on Tl2SeO4 (Pnma): density 6.875 g/cm³.", "Measured on Tl2SeO4 (Pnma): formation enthalpy -151 kcal/mol (298 K).", "Measured on Tl2SeO4 (Pnma): formation enthalpy -635.8 kJ/mol (298.15 K, solubility measurements).", "Measured on Tl2SeO4 (Pnma): volume 18.84 Å³/atom (291 K, diffraction).", "Measured on Tl2SeO4 (Pnma): volume 18.91 Å³/atom (diffraction)."], "structure": {"cell": {"a": 6.325, "b": 7.905, "c": 10.629}, "sites": [["Tl", "4a", 0.0256, 0.0768, 0.0801], ["Tl", "4a", 0.0262, 0.2431, 0.7148], ["Se", "4a", 0.0095, 0.5461, 0.0843], ["O", "4a", 0.0513, 0.9487, 0.5492], ["O", "4a", 0.0781, 0.7429, 0.0519], ["O", "4a", 0.1976, 0.0378, 0.3207], ["O", "4a", 0.2102, 0.4501, 0.1532]], "relaxed_in": "r²SCAN", "before_relaxation": {"source": "a calculated one from the Materials Project", "space_group": "P2_12_12_1", "cell": {"a": 6.297, "b": 7.878, "c": 10.661}, "sites": [["Tl", "4a", 0.0253, 0.0783, 0.0809], ["Tl", "4a", 0.0253, 0.2452, 0.7148], ["Se", "4a", 0.0108, 0.5447, 0.0833], ["O", "4a", 0.0474, 0.9477, 0.5513], ["O", "4a", 0.0744, 0.7447, 0.0535], ["O", "4a", 0.1984, 0.0307, 0.3222], ["O", "4a", 0.2159, 0.4498, 0.1514]]}}, "notes_on_the_results": {"notes": ["Through its 8 O, Tl1 shares faces with 4 Tl, edges with 2 Tl and 3 Se, and corners with 10 Tl and 2 Se. Through its 8 O, Tl2 shares faces with 6 Tl, edges with 2 Se, and corners with 6 Tl and 4 Se. Through its 4 O, Se shares edges with 5 Tl, and corners with 6 Tl.", "Another structure of this formula, one from the Materials Project in space group Pnma, lies 2 meV per atom above the crystal, which counts as a tie, and has nearly the same volume.", "The relaxed crystal is itself among the listed phases, one from the Materials Project, and the Materials Project or the COD lists a sample in its space group.", "No moments survive from a start with parallel spins.", "The band gap is indirect, from a point near k = (0.5, 0.5, 0.33) to a point near k = (0.34, 0.48, 0). At their nearest, the two edges' k-points lie 0.25 Å⁻¹ apart. The least direct gap lies at a point near k = (0.38, 0.44, 0.01). Here k is in the reciprocal axes of the conventional cell.", "Its band edges weren't searched for again with spin–orbit coupling, so its gap with that may be too wide."]}, "run_times": {"relaxation_and_ground_state": ["Our DFT code, r²SCAN single point, 2 runs (28 atoms): 25 s (12 k-points) and 65 s (24 k-points, spin-polarised) on 4 vCPUs (Intel Xeon).", "Our DFT code, r²SCAN relaxation, 2 runs (28 atoms): 19 s (72 k-points, 2 steps) and 21 s (24 k-points, 6 steps) on 16 vCPUs (AMD EPYC).", "Our DFT code, r²SCAN single point with band energies, 4 runs (28 atoms, 24 k-points): from 14 s (bands at 15 k-points) to 26 s (bands at 45 k-points) on 16 vCPUs (AMD EPYC), summing to 84 s.", "Our DFT code, r²SCAN+SOC single point with band energies (28 atoms, 12 k-points, bands at 17 k-points): 39 s on 16 vCPUs (AMD EPYC).", "Together these used 49 vCPU-minutes."]}}